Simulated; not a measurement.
{"material": "amorphous MgZrO₃ on Ge", "family": "amorphous insulators on silicon, germanium and other cubic channels", "design": {"channel": "Ge", "host": "Mg", "guest": "Zr", "share": 0.5, "nitrogen": 0}, "what": "one periodic stack of amorphous MgZrO₃ and Ge(001), with two interfaces", "formula": "Mg27Zr27Ge88O97", "method": "A stack is periodic, with two abrupt interfaces on Ge(001), and has no native oxide, interlayer, hydrogen or fixed charge. The insulator has just enough extra anions to take the electrons of the faces' cut bonds. The insulator was melted and quenched between the faces by the learned potential PET-MAD, with every mass set to 25 u, under restraints that keep the channel whole, its back bonds free of anions, the anions apart and the film unpolarised. Then r²SCAN relaxed it for up to about eight steps at one k-point, with the channel's inner planes held, and lined up the two sides by the potentials at their atoms. The insulator's edges are medians over 6 cells of the glass alone, which PET-MAD quenched and r²SCAN relaxed. They are from PBE0 with 1/ε∞ of exact exchange, in one snapshot of PET-MAD's zero-point and 300 K vibrations. The channel's edges are HSE06's at r²SCAN's lattice, with the valence edge raised as spin–orbit coupling raises r²SCAN's. The code is our DFT code, but for the channel's lattice and spin–orbit shift and the glass's ε∞, which are VASP's.", "check_against_measurements": {"summary": "This method failed its check, against internal photoemission from one group on 12 channels and photoemission from seven groups on silicon. Between channels, a change in the insulator's conduction edge over the channel's valence edge was 0.68 eV off (root mean square), where 0.5 was allowed and predicting no change gives 0.70. A change of insulator was 0.69 eV off for electrons, against 0.64, and 0.87 for holes, against 0.92. Without silica, both were about twice as far off as predicting no change. Against internal photoemission, the conduction edges of insulators other than silica lay 0.5 eV too low on silicon, on average, and 0.5 eV too high on germanium. Barriers for holes were 0.7 eV too high on average, and Al₂O₃'s and HfO₂'s on silicon 0.9 to 2.3 eV too high. Nine of the alloy channels weren't compared, SiGe among them. The channel's gap, which the barrier for electrons subtracts, is unchecked, as are the density, the permittivity and the bonds.", "properties": {}}, "caveats": ["The potential feels no long-range field, and it sets where the ions near the interface end up, and so the interface's dipole. Melting eight pairs again in r²SCAN moved their mean barriers by up to 0.7 eV, and the standard errors leave that out.", "A stack has a gap if r²SCAN gives it over 0.3 eV at its one k-point. The others are averaged in, and the mean is unsound if they are the majority.", "By our own rule, a cell is partly crystallised if its cations' strongest Bragg peak is over half a perfect crystal's. Glassy ones have 0.15 to 0.4 of it, and some lie between.", "The hybrid's gaps of these glasses can miss those of real films by about 2 eV either way. Silica's is 9.9 eV against a measured 8.9 (Afanas'ev and Stesmans, 2000)."], "this_stack": {"electron_barrier_ev": 2.537, "hole_barrier_ev": 2.808, "r2scan_gap_at_one_k_point_ev": 0.791}, "mean_of_all_stacks": {"electron_barrier_ev": 2.514, "hole_barrier_ev": 2.831, "percent_with_a_gap": 100.0}, "partly_crystallised": false, "strongest_bragg_peak_of_the_cations": 0.232, "mean_atom_of_the_channel_faces": {"bonds_to_insulator_anions": 2.062, "bonds_to_insulator_cations": 0.062, "bonds_along_the_face": 0.0, "share_with_under_four_bonds": 0.0}, "largest_force_left_ev_angstrom": 0.963, "quench_ps": 14.1, "structure_from_learned_potential": {"lattice_angstrom": [[11.361, 0.0, 0.0], [0.0, 11.361, 0.0], [0.0, 0.0, 31.294]], "sites_fractional": [["Ge", 0.969, 0.9667, 0.4522], ["Ge", 0.2739, 0.2569, 0.4618], ["Ge", 0.0319, 0.5328, 0.4514], ["Ge", 0.2355, 0.7543, 0.4571], ["Ge", 0.5303, 0.0189, 0.4505], ["Ge", 0.746, 0.2287, 0.4592], ["Ge", 0.4852, 0.4673, 0.4521], ["Ge", 0.7596, 0.7594, 0.4573], ["Ge", 0.1355, 0.3723, 0.4131], ["Ge", 0.3779, 0.1267, 0.4101], ["Ge", 0.1172, 0.8682, 0.407], ["Ge", 0.3768, 0.6282, 0.4136], ["Ge", 0.6315, 0.3643, 0.4096], ["Ge", 0.872, 0.1188, 0.4089], ["Ge", 0.6329, 0.872, 0.4075], ["Ge", 0.8795, 0.6316, 0.4091], ["Ge", 0.002, 0.2509, 0.3665], ["Ge", 0.2489, 0.0001, 0.3654], ["Ge", 0.9971, 0.7496, 0.3608], ["Ge", 0.2533, 0.5021, 0.3655], ["Ge", 0.5012, 0.2483, 0.3631], ["Ge", 0.7506, 0.9997, 0.3619], ["Ge", 0.4994, 0.749, 0.3651], ["Ge", 0.7523, 0.4998, 0.3657], ["Ge", 0.125, 0.125, 0.3177], ["Ge", 0.375, 0.375, 0.3177], ["Ge", 0.125, 0.625, 0.3177], ["Ge", 0.375, 0.875, 0.3177], ["Ge", 0.625, 0.125, 0.3177], ["Ge", 0.875, 0.375, 0.3177], ["Ge", 0.625, 0.625, 0.3177], ["Ge", 0.875, 0.875, 0.3177], ["Ge", 0.0, 0.0, 0.2723], ["Ge", 0.25, 0.25, 0.2723], ["Ge", 0.0, 0.5, 0.2723], ["Ge", 0.25, 0.75, 0.2723], ["Ge", 0.5, 0.0, 0.2723], ["Ge", 0.75, 0.25, 0.2723], ["Ge", 0.5, 0.5, 0.2723], ["Ge", 0.75, 0.75, 0.2723], ["Ge", 0.125, 0.375, 0.2269], ["Ge", 0.375, 0.125, 0.2269], ["Ge", 0.125, 0.875, 0.2269], ["Ge", 0.375, 0.625, 0.2269], ["Ge", 0.625, 0.375, 0.2269], ["Ge", 0.875, 0.125, 0.2269], ["Ge", 0.625, 0.875, 0.2269], ["Ge", 0.875, 0.625, 0.2269], ["Ge", 0.0, 0.25, 0.1815], ["Ge", 0.25, 0.0, 0.1815], ["Ge", 0.0, 0.75, 0.1815], ["Ge", 0.25, 0.5, 0.1815], ["Ge", 0.5, 0.25, 0.1815], ["Ge", 0.75, 0.0, 0.1815], ["Ge", 0.5, 0.75, 0.1815], ["Ge", 0.75, 0.5, 0.1815], ["Ge", 0.125, 0.125, 0.1361], ["Ge", 0.375, 0.375, 0.1361], ["Ge", 0.125, 0.625, 0.1361], ["Ge", 0.375, 0.875, 0.1361], ["Ge", 0.625, 0.125, 0.1361], ["Ge", 0.875, 0.375, 0.1361], ["Ge", 0.625, 0.625, 0.1361], ["Ge", 0.875, 0.875, 0.1361], ["Ge", 0.0092, 0.9945, 0.0894], ["Ge", 0.2501, 0.2508, 0.0886], ["Ge", 0.9969, 0.504, 0.0875], ["Ge", 0.2553, 0.7483, 0.0868], ["Ge", 0.499, 0.0021, 0.0939], ["Ge", 0.7421, 0.2604, 0.0935], ["Ge", 0.4992, 0.5037, 0.0856], ["Ge", 0.7545, 0.7443, 0.0881], ["Ge", 0.1243, 0.3777, 0.0429], ["Ge", 0.3895, 0.1293, 0.0468], ["Ge", 0.1391, 0.8775, 0.039], ["Ge", 0.3797, 0.6298, 0.0345], ["Ge", 0.6287, 0.3764, 0.0415], ["Ge", 0.8773, 0.1372, 0.0562], ["Ge", 0.6258, 0.8818, 0.0508], ["Ge", 0.8787, 0.629, 0.0355], ["Ge", 0.9701, 0.2625, 0.0043], ["Ge", 0.2845, 0.005, 0.997], ["Ge", 0.0353, 0.7363, 0.9901], ["Ge", 0.2309, 0.5068, 0.9918], ["Ge", 0.5319, 0.2238, 0.9974], ["Ge", 0.7465, 0.0259, 0.0142], ["Ge", 0.4994, 0.7946, 0.9956], ["Ge", 0.7636, 0.4778, 0.9905], ["O", 0.8157, 0.4426, 0.5878], ["O", 0.6411, 0.1138, 0.9857], ["O", 0.851, 0.1945, 0.6599], ["Mg", 0.7361, 0.962, 0.7608], ["Zr", 0.9304, 0.3889, 0.5436], ["O", 0.7155, 0.6177, 0.8634], ["Zr", 0.4568, 0.9204, 0.9007], ["O", 0.665, 0.4368, 0.8161], ["O", 0.1458, 0.6269, 0.4785], ["O", 0.292, 0.9971, 0.7781], ["Mg", 0.2937, 0.0224, 0.6122], ["Zr", 0.4719, 0.4138, 0.8131], ["Mg", 0.7747, 0.3559, 0.655], ["O", 0.6759, 0.7183, 0.6214], ["Zr", 0.8025, 0.0478, 0.6289], ["O", 0.4035, 0.2534, 0.7969], ["Mg", 0.7156, 0.9153, 0.9314], ["O", 0.8376, 0.553, 0.7743], ["O", 0.0178, 0.8106, 0.941], ["O", 0.5116, 0.7833, 0.8682], ["O", 0.2729, 0.6799, 0.796], ["O", 0.9565, 0.955, 0.6322], ["O", 0.7294, 0.1801, 0.7448], ["O", 0.699, 0.724, 0.5071], ["Zr", 0.7076, 0.4214, 0.8791], ["O", 0.2952, 0.195, 0.6114], ["O", 0.6034, 0.3172, 0.6588], ["O", 0.0059, 0.1802, 0.9578], ["O", 0.0904, 0.7875, 0.6553], ["O", 0.1411, 0.382, 0.6394], ["O", 0.8493, 0.0012, 0.8072], ["O", 0.2951, 0.8481, 0.8714], ["O", 0.4179, 0.0152, 0.6576], ["O", 0.1635, 0.6868, 0.5795], ["O", 0.9597, 0.5748, 0.6466], ["O", 0.7387, 0.5318, 0.6702], ["Mg", 0.9273, 0.1236, 0.5342], ["O", 0.9062, 0.2805, 0.7855], ["Mg", 0.2262, 0.5814, 0.5357], ["O", 0.2514, 0.1066, 0.9589], ["O", 0.0301, 0.0307, 0.498], ["O", 0.0813, 0.4679, 0.5594], ["Zr", 0.9198, 0.5488, 0.7127], ["O", 0.5345, 0.8344, 0.6903], ["O", 0.7292, 0.7972, 0.7898], ["O", 0.0234, 0.244, 0.5622], ["O", 0.3876, 0.3603, 0.6662], ["Mg", 0.0086, 0.9799, 0.775], ["Zr", 0.6768, 0.6332, 0.7999], ["O", 0.388, 0.0677, 0.8751], ["Mg", 0.1928, 0.0198, 0.5184], ["O", 0.4861, 0.2673, 0.9469], ["O", 0.5652, 0.995, 0.7533], ["O", 0.0685, 0.8439, 0.7361], ["O", 0.5942, 0.795, 0.9493], ["Zr", 0.0269, 0.2927, 0.8324], ["Mg", 0.2059, 0.5147, 0.7843], ["O", 0.1717, 0.9561, 0.5763], ["Mg", 0.7614, 0.3718, 0.7686], ["O", 0.4258, 0.0073, 0.5734], ["Zr", 0.4748, 0.2129, 0.632], ["O", 0.3797, 0.3677, 0.478], ["Zr", 0.2385, 0.4348, 0.6922], ["Mg", 0.3889, 0.845, 0.5423], ["O", 0.3087, 0.4465, 0.5691], ["O", 0.5737, 0.3577, 0.7507], ["Mg", 0.8429, 0.8401, 0.8365], ["Mg", 0.9323, 0.5575, 0.8327], ["O", 0.8713, 0.3769, 0.7105], ["O", 0.2629, 0.417, 0.946], ["O", 0.6087, 0.0167, 0.8992], ["Zr", 0.2518, 0.1799, 0.7632], ["Zr", 0.0643, 0.8237, 0.5948], ["Mg", 0.9164, 0.29, 0.9144], ["Zr", 0.9033, 0.1903, 0.7268], ["Zr", 0.1891, 0.3147, 0.5835], ["O", 0.6135, 0.0868, 0.6176], ["O", 0.4435, 0.5842, 0.9073], ["O", 0.5954, 0.6115, 0.7378], ["O", 0.1706, 0.1782, 0.824], ["Mg", 0.4725, 0.403, 0.5471], ["O", 0.8341, 0.9413, 0.8884], ["O", 0.8806, 1.0, 0.7232], ["Zr", 0.7766, 0.0943, 0.8576], ["Mg", 0.1117, 0.5542, 0.6176], ["O", 0.7308, 0.2492, 0.8965], ["O", 0.5143, 0.243, 0.5695], ["O", 0.111, 0.9844, 0.8963], ["Zr", 0.0985, 0.7938, 0.8791], ["Zr", 0.4003, 0.6165, 0.6087], ["O", 0.3226, 0.7993, 0.7253], ["O", 0.3174, 0.4748, 0.8388], ["Mg", 0.7812, 0.8516, 0.5466], ["O", 0.4197, 0.792, 0.6067], ["O", 0.1004, 0.5615, 0.723], ["Zr", 0.4175, 0.9557, 0.7214], ["O", 0.8743, 0.3667, 0.9741], ["Mg", 0.967, 0.9948, 0.932], ["O", 0.6241, 0.9001, 0.5664], ["Mg", 0.1893, 0.7111, 0.6972], ["Zr", 0.5741, 0.0673, 0.5492], ["Zr", 0.656, 0.7046, 0.686], ["O", 0.5212, 0.3606, 0.8723], ["O", 0.86, 0.872, 0.479], ["O", 0.8315, 0.2529, 0.5059], ["O", 0.3986, 0.1434, 0.725], ["O", 0.501, 0.6023, 0.6638], ["Zr", 0.8141, 0.6094, 0.6127], ["O", 0.9619, 0.7214, 0.8493], ["Zr", 0.226, 0.0198, 0.8507], ["Mg", 0.1766, 0.4736, 0.8799], ["O", 0.257, 0.863, 0.4962], ["Mg", 0.1711, 0.2425, 0.9387], ["O", 0.8808, 0.4169, 0.8676], ["O", 0.6906, 0.5103, 0.9415], ["O", 0.109, 0.8997, 0.8207], ["O", 0.831, 0.9616, 0.9737], ["Mg", 0.54, 0.1845, 0.8877], ["O", 0.2559, 0.5887, 0.6551], ["O", 0.124, 0.6121, 0.9743], ["O", 0.6322, 0.1253, 0.4796], ["O", 0.4943, 0.6045, 0.8103], ["O", 0.1965, 0.3426, 0.7456], ["O", 0.1913, 0.6451, 0.8837], ["O", 0.9329, 0.1701, 0.8679], ["O", 0.535, 0.5347, 0.5822], ["O", 0.3952, 0.902, 0.9691], ["Mg", 0.5616, 0.6335, 0.5311], ["O", 0.2366, 0.1912, 0.5104], ["O", 0.0912, 0.329, 0.8944], ["O", 0.5635, 0.4882, 0.4989], ["O", 0.8417, 0.721, 0.7013], ["Mg", 0.414, 0.6612, 0.7541], ["O", 0.8062, 0.0361, 0.5629], ["O", 0.8985, 0.7487, 0.5782], ["Mg", 0.428, 0.4185, 0.9217], ["Zr", 0.9485, 0.8621, 0.6901], ["O", 0.0777, 0.4658, 0.8226], ["O", 0.7275, 0.9154, 0.6589], ["Zr", 0.5512, 0.9036, 0.6276], ["O", 0.0714, 0.1275, 0.7446], ["O", 0.4868, 0.9624, 0.4995], ["Mg", 0.2119, 0.8335, 0.7754], ["Zr", 0.557, 0.1739, 0.7668], ["O", 0.6234, 0.1512, 0.8259], ["O", 0.9319, 0.4797, 0.489], ["Zr", 0.5254, 0.4502, 0.6966], ["Mg", 0.5969, 0.6611, 0.9077], ["O", 0.3884, 0.6699, 0.5344], ["Zr", 0.3622, 0.6675, 0.8562], ["O", 0.3689, 0.5018, 0.7352]]}, "structure_after_r2scan": {"lattice_angstrom": [[11.361, 0.0, 0.0], [0.0, 11.361, 0.0], [0.0, 0.0, 31.294]], "sites_fractional": [["Ge", 0.9682, 0.9649, 0.4527], ["Ge", 0.2702, 0.2593, 0.461], ["Ge", 0.0265, 0.5361, 0.4516], ["Ge", 0.2569, 0.7421, 0.4644], ["Ge", 0.5316, 0.0181, 0.4541], ["Ge", 0.7434, 0.2261, 0.4565], ["Ge", 0.4838, 0.4636, 0.4486], ["Ge", 0.7559, 0.7633, 0.4597], ["Ge", 0.1297, 0.374, 0.4137], ["Ge", 0.3768, 0.1226, 0.4124], ["Ge", 0.1252, 0.8611, 0.4119], ["Ge", 0.3773, 0.6254, 0.412], ["Ge", 0.6304, 0.3618, 0.4076], ["Ge", 0.8722, 0.1151, 0.4083], ["Ge", 0.63, 0.8732, 0.409], ["Ge", 0.8752, 0.6345, 0.4097], ["Ge", 0.0008, 0.2498, 0.3657], ["Ge", 0.2469, 0.9964, 0.3661], ["Ge", 0.999, 0.7529, 0.362], ["Ge", 0.2504, 0.5003, 0.3649], ["Ge", 0.4985, 0.2437, 0.3628], ["Ge", 0.749, 0.9976, 0.3616], ["Ge", 0.4997, 0.7495, 0.3642], ["Ge", 0.7523, 0.5001, 0.3647], ["Ge", 0.125, 0.125, 0.3177], ["Ge", 0.375, 0.375, 0.3177], ["Ge", 0.125, 0.625, 0.3177], ["Ge", 0.375, 0.875, 0.3177], ["Ge", 0.625, 0.125, 0.3177], ["Ge", 0.875, 0.375, 0.3177], ["Ge", 0.625, 0.625, 0.3177], ["Ge", 0.875, 0.875, 0.3177], ["Ge", 0.0, 0.0, 0.2723], ["Ge", 0.25, 0.25, 0.2723], ["Ge", 0.0, 0.5, 0.2723], ["Ge", 0.25, 0.75, 0.2723], ["Ge", 0.5, 0.0, 0.2723], ["Ge", 0.75, 0.25, 0.2723], ["Ge", 0.5, 0.5, 0.2723], ["Ge", 0.75, 0.75, 0.2723], ["Ge", 0.125, 0.375, 0.2269], ["Ge", 0.375, 0.125, 0.2269], ["Ge", 0.125, 0.875, 0.2269], ["Ge", 0.375, 0.625, 0.2269], ["Ge", 0.625, 0.375, 0.2269], ["Ge", 0.875, 0.125, 0.2269], ["Ge", 0.625, 0.875, 0.2269], ["Ge", 0.875, 0.625, 0.2269], ["Ge", 0.0, 0.25, 0.1815], ["Ge", 0.25, 0.0, 0.1815], ["Ge", 0.0, 0.75, 0.1815], ["Ge", 0.25, 0.5, 0.1815], ["Ge", 0.5, 0.25, 0.1815], ["Ge", 0.75, 0.0, 0.1815], ["Ge", 0.5, 0.75, 0.1815], ["Ge", 0.75, 0.5, 0.1815], ["Ge", 0.125, 0.125, 0.1361], ["Ge", 0.375, 0.375, 0.1361], ["Ge", 0.125, 0.625, 0.1361], ["Ge", 0.375, 0.875, 0.1361], ["Ge", 0.625, 0.125, 0.1361], ["Ge", 0.875, 0.375, 0.1361], ["Ge", 0.625, 0.625, 0.1361], ["Ge", 0.875, 0.875, 0.1361], ["Ge", 0.0079, 0.994, 0.09], ["Ge", 0.2495, 0.2491, 0.0901], ["Ge", 0.995, 0.5032, 0.0883], ["Ge", 0.2535, 0.7482, 0.0866], ["Ge", 0.4998, 0.0019, 0.0934], ["Ge", 0.7443, 0.2564, 0.0935], ["Ge", 0.498, 0.5048, 0.0874], ["Ge", 0.7517, 0.7461, 0.0883], ["Ge", 0.1212, 0.3726, 0.0447], ["Ge", 0.3825, 0.1261, 0.0469], ["Ge", 0.1299, 0.8729, 0.0388], ["Ge", 0.3787, 0.626, 0.0349], ["Ge", 0.6236, 0.3748, 0.0444], ["Ge", 0.8743, 0.1292, 0.0544], ["Ge", 0.6268, 0.8841, 0.0485], ["Ge", 0.8718, 0.624, 0.0366], ["Ge", 0.9668, 0.2614, 0.0052], ["Ge", 0.2746, 0.9996, 0.9984], ["Ge", 0.0265, 0.7252, 0.9923], ["Ge", 0.2268, 0.4991, 0.9941], ["Ge", 0.523, 0.2288, 0.0], ["Ge", 0.7425, 0.0278, 0.0085], ["Ge", 0.4964, 0.7926, 0.9962], ["Ge", 0.7553, 0.4732, 0.9929], ["O", 0.816, 0.4228, 0.5908], ["O", 0.6387, 0.1295, 0.9877], ["O", 0.8316, 0.185, 0.6617], ["Mg", 0.7131, 0.9554, 0.7487], ["Zr", 0.9234, 0.3835, 0.5418], ["O", 0.6892, 0.6202, 0.8644], ["Zr", 0.4087, 0.9346, 0.9026], ["O", 0.6483, 0.4422, 0.8166], ["O", 0.1432, 0.6228, 0.479], ["O", 0.2543, 0.9897, 0.7752], ["Mg", 0.2793, 0.0281, 0.6097], ["Zr", 0.4577, 0.4116, 0.8139], ["Mg", 0.7672, 0.3468, 0.655], ["O", 0.6902, 0.706, 0.6183], ["Zr", 0.7699, 0.0389, 0.6322], ["O", 0.3858, 0.2545, 0.7948], ["Mg", 0.6868, 0.9274, 0.9222], ["O", 0.826, 0.5498, 0.7761], ["O", 0.9964, 0.7808, 0.9419], ["O", 0.4757, 0.7942, 0.8729], ["O", 0.2522, 0.6715, 0.7981], ["O", 0.9108, 0.9305, 0.6199], ["O", 0.7037, 0.1454, 0.7419], ["O", 0.6859, 0.7293, 0.5092], ["Zr", 0.6931, 0.4292, 0.88], ["O", 0.2917, 0.1983, 0.6102], ["O", 0.5956, 0.3299, 0.6587], ["O", 0.0018, 0.1862, 0.9573], ["O", 0.0811, 0.7949, 0.6496], ["O", 0.1377, 0.3779, 0.6386], ["O", 0.8447, 0.007, 0.7931], ["O", 0.2555, 0.8422, 0.8696], ["O", 0.366, 0.978, 0.6596], ["O", 0.1674, 0.6829, 0.5788], ["O", 0.9664, 0.568, 0.6506], ["O", 0.7452, 0.5238, 0.6721], ["Mg", 0.9054, 0.124, 0.5371], ["O", 0.8607, 0.2556, 0.7959], ["Mg", 0.2164, 0.573, 0.5341], ["O", 0.2509, 0.0873, 0.9542], ["O", 0.0118, 0.0325, 0.5009], ["O", 0.0763, 0.4633, 0.5592], ["Zr", 0.9082, 0.5416, 0.7151], ["O", 0.5065, 0.8178, 0.6893], ["O", 0.7158, 0.7979, 0.7865], ["O", 0.0177, 0.2404, 0.561], ["O", 0.3793, 0.3649, 0.6674], ["Mg", 0.0011, 0.9731, 0.7649], ["Zr", 0.6612, 0.6367, 0.8], ["O", 0.3425, 0.0626, 0.8679], ["Mg", 0.1769, 0.027, 0.5168], ["O", 0.479, 0.2744, 0.9496], ["O", 0.5352, 0.9815, 0.7548], ["O", 0.0502, 0.8306, 0.7304], ["O", 0.5928, 0.7885, 0.9518], ["Zr", 0.0127, 0.2921, 0.8339], ["Mg", 0.1906, 0.5081, 0.7838], ["O", 0.1605, 0.9567, 0.574], ["Mg", 0.7471, 0.3774, 0.7712], ["O", 0.4265, 0.0007, 0.5775], ["Zr", 0.4688, 0.2316, 0.6304], ["O", 0.3781, 0.3683, 0.4774], ["Zr", 0.2261, 0.4336, 0.6919], ["Mg", 0.3821, 0.8532, 0.5392], ["O", 0.3033, 0.4463, 0.5689], ["O", 0.5693, 0.3458, 0.7512], ["Mg", 0.8396, 0.8549, 0.828], ["Mg", 0.9192, 0.5581, 0.833], ["O", 0.859, 0.3647, 0.7169], ["O", 0.2522, 0.4092, 0.9476], ["O", 0.5526, 0.0245, 0.9096], ["Zr", 0.234, 0.1789, 0.7624], ["Zr", 0.0574, 0.8165, 0.5886], ["Mg", 0.9012, 0.2969, 0.9158], ["Zr", 0.8775, 0.178, 0.7277], ["Zr", 0.1807, 0.3117, 0.581], ["O", 0.5809, 0.09, 0.6315], ["O", 0.4243, 0.5849, 0.908], ["O", 0.5896, 0.6067, 0.7365], ["O", 0.1475, 0.1767, 0.8219], ["Mg", 0.4645, 0.4013, 0.5413], ["O", 0.7942, 0.967, 0.8752], ["O", 0.8763, 0.9948, 0.7111], ["Zr", 0.7781, 0.1204, 0.8388], ["Mg", 0.1093, 0.5494, 0.616], ["O", 0.7201, 0.2532, 0.8928], ["O", 0.5146, 0.2463, 0.5684], ["O", 0.0758, 0.972, 0.8946], ["Zr", 0.0706, 0.7842, 0.882], ["Zr", 0.395, 0.6069, 0.6108], ["O", 0.2985, 0.7854, 0.7278], ["O", 0.3034, 0.47, 0.8391], ["Mg", 0.7493, 0.7955, 0.5651], ["O", 0.4302, 0.7746, 0.5969], ["O", 0.0907, 0.5562, 0.725], ["Zr", 0.3863, 0.9424, 0.7227], ["O", 0.8676, 0.3643, 0.9769], ["Mg", 0.9309, 0.0342, 0.9184], ["O", 0.6471, 0.9228, 0.5821], ["Mg", 0.1681, 0.7103, 0.6948], ["Zr", 0.582, 0.0746, 0.553], ["Zr", 0.6482, 0.7056, 0.6831], ["O", 0.5087, 0.3628, 0.8734], ["O", 0.8601, 0.8707, 0.478], ["O", 0.8325, 0.2577, 0.5016], ["O", 0.3782, 0.1336, 0.7246], ["O", 0.5043, 0.5928, 0.6606], ["Zr", 0.8222, 0.5865, 0.6153], ["O", 0.9329, 0.7208, 0.8504], ["Zr", 0.1855, 0.0093, 0.846], ["Mg", 0.1661, 0.4691, 0.8804], ["O", 0.2558, 0.88, 0.494], ["Mg", 0.1678, 0.2333, 0.9374], ["O", 0.8684, 0.422, 0.8696], ["O", 0.6823, 0.4998, 0.944], ["O", 0.0699, 0.8898, 0.8166], ["O", 0.8106, 0.9785, 0.9619], ["Mg", 0.5497, 0.193, 0.8922], ["O", 0.2467, 0.5883, 0.6562], ["O", 0.1187, 0.6027, 0.9788], ["O", 0.6318, 0.1279, 0.4809], ["O", 0.4791, 0.6096, 0.8108], ["O", 0.1836, 0.341, 0.7449], ["O", 0.1706, 0.6377, 0.8855], ["O", 0.926, 0.1677, 0.8725], ["O", 0.5164, 0.5405, 0.5749], ["O", 0.3802, 0.8909, 0.9729], ["Mg", 0.5399, 0.6367, 0.5234], ["O", 0.2295, 0.1976, 0.5106], ["O", 0.0834, 0.3244, 0.8934], ["O", 0.5621, 0.4882, 0.4953], ["O", 0.8314, 0.7121, 0.7021], ["Mg", 0.3946, 0.658, 0.7563], ["O", 0.7613, 0.1075, 0.5705], ["O", 0.9029, 0.714, 0.5764], ["Mg", 0.4167, 0.42, 0.923], ["Zr", 0.9308, 0.8494, 0.6826], ["O", 0.0605, 0.4605, 0.8213], ["O", 0.7012, 0.8992, 0.6689], ["Zr", 0.5169, 0.9054, 0.6309], ["O", 0.0489, 0.1343, 0.7437], ["O", 0.505, 0.9586, 0.505], ["Mg", 0.1816, 0.8162, 0.7753], ["Zr", 0.5336, 0.1622, 0.7659], ["O", 0.6035, 0.1527, 0.8257], ["O", 0.9287, 0.4899, 0.4914], ["Zr", 0.5168, 0.4499, 0.7008], ["Mg", 0.5712, 0.6727, 0.9061], ["O", 0.3661, 0.6801, 0.5153], ["Zr", 0.3389, 0.6695, 0.8577], ["O", 0.3616, 0.4968, 0.7371]]}, "definitions": "The barrier for holes is the channel's valence edge less the insulator's, and that for electrons is the insulator's conduction edge less the channel's. By our own rule, the glass's valence edge passes over one filled level for every 20 anions, which in oxides usually puts it 0.2 to 0.7 eV under the highest, and with nitrogen can put it further. Its conduction edge passes over up to as many empty levels that are spread over fewer than ten atoms.", "run_times": ["r²SCAN and HSE06 on the channel's crystal in our DFT code (8 atoms): 44 s on 16 vCPUs (Intel Xeon).", "melt, quench and vibrations of the glass with PET-MAD, 6 runs (110 atoms): 1,913 to 2,056 s each on 4 vCPUs (AMD EPYC).", "r²SCAN relaxation of the glass in our DFT code, 6 runs (110 atoms): 125 to 583 s each on 16 vCPUs (AMD EPYC).", "levels of the glass in our DFT code, once with HSE06 and twice with dielectric-dependent PBE0, 6 runs (110 atoms): 225 to 669 s each on 16 vCPUs (AMD EPYC).", "melt and quench of the insulator on the channel with PET-MAD, 10 runs (239 atoms): 632 to 1,253 s each on 16 vCPUs (AMD EPYC, Intel Xeon).", "r²SCAN relaxation of the stack in our DFT code, 10 runs (239 atoms): 244 to 863 s each on 16 vCPUs (AMD EPYC, Intel Xeon)."]}